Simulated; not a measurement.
{"formula": "Cs3Tl3CdBr8", "space_group": "R-3m", "property": "band gap", "method": {"name": "HSE06, without phonons or spin–orbit coupling, but for the values that name the coupling", "program": "dft", "known_error": "In our tests on ten halides of Tl or Pb, HSE06 without spin–orbit coupling missed the measured gap by 0.3 eV on average, either way."}, "notes": ["The change that spin–orbit coupling makes to the gap is from HSE06 made self-consistent with it.", "In our tests on five halides of Tl or Pb, HSE06's gap with the coupling was 0.4 to 1.0 eV narrower than the measured one.", "Coordinates of k are in the reciprocal axes of the conventional cell."], "values": {"band_gap_eV": 4.04, "gap_type": "indirect", "valence_top_at": "zone-boundary point k = (0, 0, 1.5)", "conduction_bottom_at": "Γ", "least_direct_gap_eV": 4.12, "least_direct_gap_at": "zone-boundary point k = (0, 0, 1.5)", "band_gap_with_spin_orbit_eV": 3.84, "gap_type_with_spin_orbit": "direct, or nearly so", "least_direct_gap_with_spin_orbit_eV": 3.84}, "structure": {"cell": {"a": 9.9, "c": 22.28}, "sites": [["Cs", "9d", 0.5, 0, 0.5], ["Tl", "9e", 0.5, 0, 0], ["Cd", "3b", 0, 0, 0.5], ["Br", "6c", 0, 0, 0.2587], ["Br", "18h", 0.1334, 0.8666, 0.5739]], "relaxed_in": "r²SCAN+rVV10", "starting_structure": "a calculated one from the Alexandria database"}, "ground_state": {"method": "r²SCAN+rVV10", "program": "dft", "energy_above_hull_meV_per_atom": 68, "band_gap_eV": 3.43, "band_gap_with_spin_orbit_eV": 3.32, "magnetic_order": "none"}, "run_times": {"this_property": ["HSE06 single point with band energies, 2 runs (15 atoms, bands at 1 k-point): 15 s (2×2×2 k-mesh) and 18 s (9 k-points) on 16 vCPUs (Intel Xeon).", "HSE06+SOC single point with band energies (15 atoms, 9 k-points, bands at 1 k-point): 83 s on 32 vCPUs (Intel Xeon).", "Together these used 53 vCPU-minutes."]}}